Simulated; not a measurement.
{"formula": "RhIn6Sb2", "space_group": "P-62m", "property": "electric field gradients and quadrupole couplings", "method": {"name": "r²SCAN+rVV10", "program": "dft", "known_error": "In our tests on 74 crystals, 83 quadrupole couplings of various elements lay typically 10% from the measured ones, and within 25% four times in five, though small ones can be far off."}, "notes": ["The gradients are for atoms at rest. Vzz is the tensor's principal value of largest size. A coupling is the size of eQVzz/h, for the isotope's tabulated quadrupole moment Q (Stone, IAEA, INDC(NDS)-0833, 2021). A site's number counts its element's sites in the structure's order.", "Spin–orbit coupling is left out, which can move the gradients at and beside In and Sb. In our tests it moved some heavy elements' by next to nothing, and Bi's in Bi₂Se₃ by over half.", "At Rh, In1 and In2, a coarser mesh of k-points may change the gradient by up to a quarter, or by 0.04 × 10²¹ V/m² where it is small."], "caution": "Some of these results are doubtful; see the notes after them.", "values": {"sites": {"Rh": {"Vzz_1e21_V_per_m2": 3.86, "asymmetry": 0.0}, "In1": {"Vzz_1e21_V_per_m2": -13.0, "asymmetry": 0.3, "isotope": "115In", "quadrupole_coupling_size_MHz": 243, "highest_NQR_line_MHz": 40.3}, "In2": {"Vzz_1e21_V_per_m2": -7.84, "asymmetry": 0.97, "isotope": "115In", "quadrupole_coupling_size_MHz": 146, "highest_NQR_line_MHz": 22.4}, "Sb": {"Vzz_1e21_V_per_m2": -7.55, "asymmetry": 0.0, "Vzz_axis": "along c", "isotope": "121Sb", "quadrupole_coupling_size_MHz": 99.1, "highest_NQR_line_MHz": 29.7}}}, "structure": {"cell": {"a": 7.744, "c": 4.225}, "sites": [["Rh", "1a", 0, 0, 0], ["In", "3f", 0.3658, 0, 0], ["In", "3g", 0.7631, 0, 0.5], ["Sb", "2d", "1/3", "2/3", 0.5]], "relaxed_in": "r²SCAN+rVV10", "starting_structure": "a calculated one from the Alexandria database"}, "ground_state": {"method": "r²SCAN+rVV10", "program": "dft", "energy_above_hull_meV_per_atom": 121, "magnetic_order": "none"}, "notes_on_the_results": {"notes": ["By Löwdin's projections, Sb's p orbital along the axis of Vzz holds 1.17 electrons, and the two across it 1.08 each on average. These counts move charge from anions to cations, so they compare only between sites with like neighbours, and to about 0.03 electron. In our tests an imbalance of under 0.2 electron followed the gradient poorly.", "Where the asymmetry is near 1, Vzz's sign and axis say little."]}, "run_times": {"this_property": ["r²SCAN+rVV10 single point with electric field gradients, 2 runs (9 atoms): 20 s (2,299 k-points) and 21 s (1,215 k-points) on 16 vCPUs (Intel Xeon).", "r²SCAN+rVV10 single point (9 atoms, 588 k-points): 47 s on 4 vCPUs (Intel Xeon).", "Together these used 14 vCPU-minutes."]}}